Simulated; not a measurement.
{"material": "amorphous SiO₂/largely crystalline HfO₂ with an oxide layer of 75% Ti and 25% Mg", "family": "dipole layers between amorphous silica and largely crystalline hafnia", "design": {"dopant": "Mg", "codopant": "Ti", "share": 75}, "added_cations_1e14_per_cm2": {"Mg": 1.81, "Ti": 5.44}, "method": "Learned potentials made this structure. NEP89 quenched the two films, and PET-MAD relaxed them, and then, with every mass set to 25 u, melted the middle of the stack at 5000 K, held it at 3200 K for 4.5 ps, cooled it to 1400 K in 9 ps and then to 100 K, and relaxed it. r²SCAN at 500 eV (PAW, Γ point, dipole correction) then relaxed it for up to 12 steps, towards 0.12 eV/Å. Atoms tagged 0 stayed where the potentials put them, and those tagged 2 moved as one body. The undoped stacks' and crystalline oxides' values were calculated beforehand in the DFT code, with the same PAW files. A threshold shift is the vacuum step of a blank, which is the same stack with a layer of HfO₂, less this stack's.", "check_against_measurements": "This method missed its check: for six elements, differences between mean shifts were 0.32 V off, where 0.25 was allowed and predicting no change gives 0.44. That supports a large change's direction, and not its size. The other quantities are unchecked. Measured with Ti alone, in other stacks: about +0.25 V for 1 nm of its oxide (Maeng et al., Applied Physics Letters 96, 082905, 2010).", "limits": "There is no silicon channel, gate metal or fixed charge, and the layer was put at the interface by hand. The potentials have no explicit long-range electrostatics. PET-MAD's energies favour large dipoles more than r²SCAN's do, so it probably exaggerates differences between layers. The slab's free faces can set its gap. The melt's height is fixed by an assumed volume for each oxide, which the added thickness mostly repeats.", "note": "This is one small glass. Its step scatters from glass to glass by 0.6 to 1.2 V, depending on the layer, so only the mean of many is a prediction. A state's shares are as the DFT code divides it among the atoms, and another division would give other shares.", "zero_of_the_shifts": "The blank only adds HfO₂ to HfO₂, which should shift nothing, yet its vacuum step lies 0.26 ± 0.05 V from that of the stack with no layer, for an unknown cause. So the zero of these shifts is unsure by about that much, and those from the blank were mostly more negative than the measured ones. This layer's mean shift is negative from the blank and positive from the stack with no layer, so the calculation doesn't show which way it moves a threshold.", "threshold_shift_of_all_cells_V": {"mean": -0.209, "standard_error": 0.064, "cells": 125, "mean_from_the_stack_with_no_layer": 0.057}, "r2SCAN": {"vacuum_step_hafnia_less_silica_eV": -2.126, "slab_gap_eV": 2.625, "highest_filled_state_shares": {"O": 0.94, "Si": 0.04, "Hf": 0.0, "Ti": 0.0, "Mg": 0.02}, "lowest_empty_state_shares": {"O": 0.18, "Si": 0.0, "Hf": 0.01, "Ti": 0.8, "Mg": 0.0}, "threshold_shift_V": -0.26, "largest_force_left_eV_per_angstrom": 0.18, "dopants": {"Mg": {"effective_coordination_number": 4.03, "oxygen_bond_angstrom": 2.018, "share_of_its_oxygens_on_Si": 0.62, "share_of_its_oxygens_on_Hf": 0.0}, "Ti": {"effective_coordination_number": 3.99, "oxygen_bond_angstrom": 1.847, "share_of_its_oxygens_on_Si": 0.45, "share_of_its_oxygens_on_Hf": 0.35}}, "Si_O_Si_bridges": 41, "oxygens_on_one_Si": 14, "O_O_bonds": 0}, "structure_from_the_learned_potentials": {"cell_angstrom": [10.5, 10.5, 29.0], "elements": "O Si Si Si O O O Si O O O Si Si O Si O Si Si Si O Si O O Si O O O Si Si O O O O O Si O O Si O O Si O O O O Si O O Si O O O O Si O Si O O O Si Si O O Si O O O O O O O O Hf O O Hf O O O O Hf O O Hf Hf O Hf O O O Hf O Hf O O O O O Hf O Hf O O O Hf O O Hf O O Hf Hf O O Hf O O O O Hf Hf O O O O Hf O Hf O O Hf O O O Hf O O O Hf O Hf O O Hf O O Ti O Mg O O Mg O Ti O Ti O Ti O O O O Ti O Ti O", "tags": "1110001111100100011011100101100111000101100000110010101100000111001000012121221112122112221111122121211122121111212222112211112222121122222211211111111111111111111111", "positions_angstrom": [[3.679, 3.906, 12.58], [4.322, 4.806, 11.415], [6.698, 6.986, 9.259], [1.159, 3.825, 6.116], [6.919, 7.622, 6.132], [6.469, 1.469, 6.353], [10.417, 4.212, 10.089], [9.994, 4.024, 11.635], [8.069, 0.763, 11.332], [5.671, 0.546, 10.201], [4.148, 9.076, 11.228], [8.874, 3.632, 6.442], [10.361, 4.846, 8.617], [9.5, 8.527, 19.582], [3.841, 4.795, 5.92], [1.033, 4.197, 7.703], [7.846, 0.888, 7.031], [7.126, 1.207, 10.032], [4.14, 10.412, 10.261], [4.77, 3.497, 5.521], [7.216, 4.354, 10.75], [9.812, 1.446, 9.606], [1.005, 1.767, 16.473], [8.081, 8.376, 7.016], [1.217, 0.791, 8.353], [8.449, 4.442, 11.784], [1.856, 8.238, 7.534], [3.179, 6.506, 15.894], [0.27, 0.102, 9.438], [8.982, 2.022, 6.735], [10.392, 9.069, 8.985], [5.928, 4.675, 11.667], [6.173, 7.592, 10.649], [6.758, 4.953, 16.175], [2.26, 1.358, 7.25], [3.602, 4.779, 7.519], [3.718, 9.927, 8.743], [6.26, 8.542, 14.551], [2.317, 4.683, 5.328], [7.125, 2.851, 10.136], [0.103, 1.684, 15.09], [7.567, 8.204, 8.575], [1.594, 2.268, 6.101], [10.159, 4.002, 5.49], [4.715, 6.122, 5.598], [6.066, 3.047, 6.404], [4.022, 6.406, 11.547], [3.157, 0.996, 10.858], [0.318, 7.854, 8.009], [0.245, 6.421, 8.783], [0.276, 10.452, 11.125], [8.157, 9.908, 6.474], [3.615, 3.147, 15.459], [4.162, 3.597, 8.461], [10.119, 2.443, 12.071], [4.951, 7.764, 11.704], [7.372, 3.883, 5.88], [3.384, 2.216, 8.062], [7.768, 0.681, 8.616], [3.17, 9.232, 7.367], [5.41, 7.195, 6.608], [4.0, 4.112, 9.975], [7.391, 5.559, 9.658], [9.65, 1.161, 11.203], [5.585, 6.609, 8.123], [2.811, 0.039, 6.474], [0.854, 3.067, 14.5], [9.612, 7.793, 6.888], [8.996, 4.578, 7.764], [4.389, 8.449, 6.676], [5.712, 3.369, 7.976], [5.527, 7.941, 13.219], [4.163, 10.44, 23.244], [1.393, 6.971, 18.192], [5.635, 10.442, 21.859], [3.248, 10.392, 19.534], [2.87, 8.698, 23.616], [8.155, 6.94, 21.664], [4.543, 0.076, 17.925], [9.034, 2.099, 15.407], [0.484, 1.677, 18.461], [8.158, 3.441, 21.666], [3.878, 6.359, 17.423], [4.163, 3.441, 23.246], [6.747, 5.194, 22.15], [7.53, 7.582, 15.018], [0.369, 5.196, 18.449], [5.63, 6.942, 21.857], [0.064, 1.691, 23.667], [0.063, 8.692, 23.669], [5.774, 1.661, 18.321], [6.606, 3.03, 14.242], [8.436, 3.413, 19.578], [7.069, 10.403, 18.054], [1.744, 5.152, 20.013], [2.91, 10.442, 21.658], [5.311, 8.69, 23.672], [4.268, 8.5, 19.283], [9.415, 3.441, 23.247], [6.766, 6.989, 17.879], [1.496, 5.196, 22.145], [4.295, 1.687, 19.822], [1.793, 1.8, 19.998], [1.919, 3.64, 17.969], [1.5, 1.693, 22.143], [0.379, 6.944, 21.854], [4.195, 5.943, 14.841], [6.75, 1.691, 22.152], [4.655, 3.396, 18.026], [7.002, 1.689, 19.986], [5.742, 8.896, 17.89], [8.192, 6.927, 19.497], [5.635, 3.442, 21.86], [6.949, 5.154, 19.839], [1.499, 8.694, 22.142], [0.384, 10.443, 21.853], [0.062, 5.193, 23.669], [5.308, 5.192, 23.672], [1.763, 5.396, 15.765], [3.234, 3.456, 19.57], [9.413, 6.942, 23.246], [8.161, 10.435, 21.666], [0.372, 7.282, 14.082], [1.811, 10.45, 18.182], [4.296, 5.286, 19.696], [8.384, 10.398, 19.567], [2.908, 3.444, 21.662], [9.418, 10.439, 23.246], [8.121, 5.194, 23.62], [8.124, 1.694, 23.621], [0.53, 8.875, 18.316], [2.868, 5.197, 23.616], [6.28, 1.671, 16.234], [7.213, 3.303, 17.922], [6.748, 8.692, 22.15], [2.903, 6.951, 21.66], [0.382, 3.444, 21.854], [2.871, 1.694, 23.615], [4.16, 6.943, 23.245], [5.312, 1.691, 23.672], [3.004, 6.901, 19.466], [1.834, 8.696, 20.034], [8.121, 8.691, 23.622], [5.683, 5.12, 18.151], [6.782, 10.048, 14.184], [10.486, 8.644, 16.386], [5.987, 1.181, 14.402], [9.501, 1.707, 19.922], [4.801, 4.228, 14.254], [9.227, 6.387, 17.67], [9.248, 5.214, 15.187], [3.238, 2.004, 12.425], [0.372, 4.946, 12.612], [0.93, 8.807, 14.971], [9.51, 5.24, 19.909], [8.044, 6.284, 16.15], [9.88, 3.436, 18.077], [2.057, 3.407, 16.002], [2.498, 7.985, 15.599], [4.454, 1.176, 13.69], [5.406, 8.672, 15.937], [0.442, 0.204, 14.487], [7.506, 3.061, 15.87], [9.805, 0.061, 18.12], [0.328, 5.506, 14.333], [6.997, 8.651, 19.966]]}, "structure_after_r2SCAN": {"cell_angstrom": [10.5, 10.5, 29.0], "elements": "O Si Si Si O O O Si O O O Si Si O Si O Si Si Si O Si O O Si O O O Si Si O O O O O Si O O Si O O Si O O O O Si O O Si O O O O Si O Si O O O Si Si O O Si O O O O O O O O Hf O O Hf O O O O Hf O O Hf Hf O Hf O O O Hf O Hf O O O O O Hf O Hf O O O Hf O O Hf O O Hf Hf O O Hf O O O O Hf Hf O O O O Hf O Hf O O Hf O O O Hf O O O Hf O Hf O O Hf O O Ti O Mg O O Mg O Ti O Ti O Ti O O O O Ti O Ti O", "tags": "1110001111100100011011100101100111000101100000110010101100000111001000012121221112122112221111122121211122121111212222112211112222121122222211211111111111111111111111", "positions_angstrom": [[3.7, 3.87, 12.565], [4.314, 4.78, 11.408], [6.702, 6.98, 9.238], [1.159, 3.825, 6.116], [6.919, 7.622, 6.132], [6.469, 1.469, 6.353], [10.381, 4.146, 10.051], [9.996, 3.953, 11.596], [8.004, 0.717, 11.315], [5.615, 0.591, 10.187], [4.105, 9.068, 11.214], [8.874, 3.632, 6.442], [10.361, 4.846, 8.617], [9.683, 8.242, 19.232], [3.841, 4.795, 5.92], [1.033, 4.197, 7.703], [7.846, 0.888, 7.031], [7.082, 1.214, 10.013], [4.087, 10.431, 10.271], [4.77, 3.497, 5.521], [7.232, 4.364, 10.79], [9.792, 1.42, 9.601], [1.296, 1.65, 16.137], [8.081, 8.376, 7.016], [1.217, 0.791, 8.353], [8.494, 4.503, 11.801], [1.856, 8.238, 7.534], [3.64, 6.313, 15.534], [0.274, 0.095, 9.435], [8.982, 2.022, 6.735], [10.392, 9.069, 8.985], [5.936, 4.655, 11.739], [6.135, 7.61, 10.586], [7.302, 4.587, 15.888], [2.26, 1.358, 7.25], [3.602, 4.779, 7.519], [3.718, 9.927, 8.743], [6.465, 8.315, 14.311], [2.317, 4.683, 5.328], [7.141, 2.859, 10.18], [0.534, 1.436, 14.696], [7.567, 8.204, 8.575], [1.594, 2.268, 6.101], [10.159, 4.002, 5.49], [4.715, 6.122, 5.598], [6.066, 3.047, 6.404], [3.981, 6.374, 11.47], [3.081, 0.979, 10.89], [0.318, 7.854, 8.009], [0.245, 6.421, 8.783], [0.233, 10.419, 11.122], [8.157, 9.908, 6.474], [4.052, 2.973, 15.244], [4.162, 3.597, 8.461], [10.014, 2.387, 12.059], [4.907, 7.734, 11.617], [7.372, 3.883, 5.88], [3.384, 2.216, 8.062], [7.768, 0.681, 8.616], [3.17, 9.232, 7.367], [5.41, 7.195, 6.608], [4.042, 4.095, 9.972], [7.371, 5.555, 9.687], [9.589, 1.1, 11.182], [5.585, 6.609, 8.123], [2.811, 0.039, 6.474], [1.563, 2.495, 13.94], [9.612, 7.793, 6.888], [8.996, 4.578, 7.764], [4.389, 8.449, 6.676], [5.712, 3.369, 7.976], [5.519, 7.805, 13.103], [4.333, 10.132, 22.863], [1.646, 6.661, 17.794], [5.806, 10.133, 21.478], [3.41, 10.131, 19.144], [3.041, 8.39, 23.235], [8.326, 6.632, 21.284], [4.743, -0.23, 17.586], [9.476, 1.928, 14.969], [0.665, 1.311, 18.047], [8.329, 3.132, 21.285], [4.17, 6.223, 17.14], [4.333, 3.133, 22.866], [6.917, 4.886, 21.769], [7.725, 7.298, 14.66], [0.594, 4.91, 18.113], [5.8, 6.634, 21.476], [0.234, 1.382, 23.286], [0.234, 8.384, 23.288], [6.004, 1.354, 17.929], [6.947, 2.767, 13.888], [8.664, 3.085, 19.203], [7.274, 10.103, 17.703], [1.937, 4.86, 19.662], [3.08, 10.134, 21.277], [5.481, 8.382, 23.291], [4.442, 8.249, 19.037], [9.585, 3.132, 22.866], [7.03, 6.713, 17.503], [1.667, 4.887, 21.764], [4.478, 1.415, 19.415], [1.984, 1.507, 19.564], [2.269, 3.562, 17.512], [1.67, 1.385, 21.762], [0.549, 6.636, 21.473], [4.852, 5.684, 14.746], [6.92, 1.383, 21.771], [4.991, 3.155, 17.707], [7.182, 1.375, 19.638], [5.948, 8.6, 17.658], [8.412, 6.613, 19.14], [5.805, 3.134, 21.479], [7.142, 4.83, 19.406], [1.67, 8.385, 21.761], [0.554, 10.134, 21.472], [0.232, 4.884, 23.288], [5.479, 4.884, 23.292], [2.27, 5.232, 15.218], [3.462, 3.192, 19.172], [9.583, 6.634, 22.865], [8.331, 10.127, 21.285], [0.844, 7.396, 13.424], [1.988, 10.1, 17.75], [4.495, 5.031, 19.332], [8.585, 10.092, 19.196], [3.078, 3.135, 21.282], [9.588, 10.131, 22.865], [8.292, 4.886, 23.239], [8.294, 1.385, 23.24], [0.698, 8.523, 17.915], [3.038, 4.889, 23.235], [6.541, 1.337, 15.809], [7.593, 2.763, 17.516], [6.919, 8.383, 21.769], [3.074, 6.643, 21.279], [0.553, 3.136, 21.473], [3.042, 1.386, 23.234], [4.33, 6.635, 22.864], [5.482, 1.383, 23.291], [3.192, 6.644, 19.122], [1.971, 8.402, 19.648], [8.292, 8.383, 23.242], [5.84, 4.945, 17.77], [7.012, 9.783, 13.88], [10.865, 8.264, 15.932], [6.244, 0.952, 13.948], [9.705, 1.366, 19.534], [5.241, 4.004, 13.905], [9.514, 6.2, 17.389], [9.827, 5.348, 14.921], [3.088, 1.971, 12.517], [0.578, 4.745, 12.481], [1.397, 8.666, 14.607], [9.701, 4.934, 19.562], [8.368, 6.078, 15.82], [10.181, 3.141, 17.765], [2.45, 3.237, 15.568], [2.96, 7.758, 15.174], [4.649, 1.034, 13.41], [5.683, 8.424, 15.72], [0.835, -0.07, 14.192], [7.832, 2.686, 15.532], [9.983, -0.279, 17.693], [0.8, 5.702, 13.973], [7.168, 8.343, 19.592]]}, "run_times": ["melt and quench of 2 cells with the learned potential PET-MAD, 64 runs (166 atoms): 2,293 to 5,733 s each on 4 vCPUs (AMD EPYC, Intel Xeon).", "r²SCAN relaxation, 127 runs (166 atoms): 90 to 1,188 s each on 16 vCPUs (AMD EPYC, Intel Xeon).", "HSE06 single point, 4 runs (166 atoms): 429 to 590 s each on 16 vCPUs (AMD EPYC)."]}